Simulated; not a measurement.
{"formula": "ZrTi5Nb2", "space_group": "Fmm2", "property": "altermagnetism and spin splitting", "method": {"name": "r²SCAN", "program": "dft", "known_error": "Its classing of a given order agreed with a second analysis for all 137 antiferromagnets in our tests, so it is as sure as the calculated order and structure."}, "caution": "The crystal's structure or ground state is in some doubt; see the notes after the results.", "structure": {"cell": {"a": 6.654, "b": 9.062, "c": 9.727}, "sites": [["Zr", "4a", 0, 0, 0], ["Ti", "4a", 0, 0, 0.4982], ["Ti", "8b", 0.25, 0.25, 0.0419], ["Ti", "8d", 0.2427, 0, 0.749], ["Nb", "8c", 0, 0.2431, 0.2838]], "relaxed_in": "r²SCAN", "starting_structure": "a calculated one from the Alexandria database"}, "values": {"is_altermagnet": false, "largest_spin_moment_within_a_sphere_μB": 0.9}, "ground_state": {"method": "r²SCAN", "program": "dft", "energy_above_hull_meV_per_atom": 88, "magnetic_order": "antiferromagnetic"}, "notes_on_the_results": {"notes": ["In the calculated order, spins are opposed in all of the Ti2–Ti3 pairs at 3.03 Å and in all of the Ti3–Ti3 pairs at 3.23 Å. An element's sites are numbered as they come in the structure. The real crystal's pattern can be another.", "It isn't an altermagnet, since a translation takes one spin's atoms to the other's, which makes the two spins' bands the same at every k-point. None of the orders that were searched is one.", "The remaining notes are on the crystal's structure and ground state.", "Only some starts reach its moments, and DFT often gives such a metal moments that the real one lacks, so this one's may not be real."]}}